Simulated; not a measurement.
{"formula": "Cs2CO3", "space_group": "P2_1/c", "property": "large polarons", "method": {"name": "r²SCAN, by Fröhlich's model and Feynman's solution of it, from the band masses, the Born charges and the vibrations at Γ", "program": "dft", "known_error": "In our tests on six simple semiconductors and halides, the electrons' coupling lay within 20% of the value that follows from measurements in five (listed by Devreese, arXiv:cond-mat/0004497) and was half of it in CuCl (whose measured phonon we took from memory), and holes, edges of d or f bands and compounds of Pb, Bi or Po weren't tested."}, "notes": ["Masses are in electron masses, at the polar phonons' energy from each band edge, and α is the Fröhlich coupling. The model leaves out short-range forces, which can trap a carrier whatever its α.", "Here k is in the reciprocal vectors of the cell that is given.", "The remaining notes are on the crystal's structure and ground state.", "The gap in r²SCAN is typically 20 to 30% too narrow, by our tests."], "caution": "Some of these results are doubtful; see the notes after them.", "values": {"electron_frohlich_coupling": 5.12, "electron_polaron_binding_meV": 143, "electron_polaron_mass_m_e": 2.3, "hole_frohlich_coupling": 29.1, "hole_polaron_binding_meV": null, "hole_polaron_mass_m_e": null, "mean_longitudinal_polar_phonon_meV": 26}, "structure": {"cell": {"a": 6.105, "b": 10.106, "c": 8.301, "beta": 97.15}, "sites": [["Cs", "4e", 0.2453, 0.1976, 0.4857], ["Cs", "4e", 0.2528, 0.5886, 0.3324], ["C", "4e", 0.2675, 0.5708, 0.7389], ["O", "4e", 0.1331, 0.606, 0.8395], ["O", "4e", 0.2458, 0.044, 0.1688], ["O", "4e", 0.4252, 0.6487, 0.7073]], "relaxed_in": "r²SCAN", "starting_structure": "a calculated one from the Materials Project"}, "ground_state": {"method": "r²SCAN", "program": "dft", "energy_above_hull_meV_per_atom": 0, "magnetic_order": "none"}, "notes_on_the_results": {"notes": ["ε∞ is 2.53 and ε₀ is 8.67, and 1/ε∞ − 1/ε₀, as a mean over directions, is 0.277. The longitudinal polar modes that screen most lie between 10 and 84 meV. One mean stands for them only roughly.", "Electrons, at Γ: the conductivity mass is 0.56, and α uses ⟨√m⟩² = 0.56. Summed over the polar modes, α is 5.12, and with a mean phonon of 26 meV the length √(ħ/2mω) is 16.2 Å. The polaron is bound by 143 meV, and its mass is 2.3.", "Holes, at a point near k = (0.22, 0, −0.19): the conductivity mass is 14, and α uses ⟨√m⟩² = 17. Summed over the polar modes, α is 29.12, and with a mean phonon of 25 meV the length √(ħ/2mω) is 2.9 Å. The polaron is bound by 2360 meV, and its mass is 410000. With the band's anisotropy, the coupling is taken to add to the polaron's mass as α = 35.33 would in a round band. By direction and band, the masses run from about 6.4 to 42 or more, so one mass stands for them only roughly. The polaron's binding and mass count as no value, since so strongly coupled a carrier may well trap itself and hop, which a large polaron's model doesn't describe."]}, "run_times": {"this_property": ["r²SCAN DFPT Γ-point phonons, permittivity and Born charges with their ground state (24 atoms, 24 k-points, further k-points of its own for the field's response): 51 s on 16 vCPUs (AMD EPYC).", "r²SCAN single point with band energies, 2 runs (24 atoms, 24 k-points): 16 s (bands at 105 k-points) and 20 s (bands at 196 k-points) on 16 vCPUs (AMD EPYC).", "Together these used 23 vCPU-minutes."]}}